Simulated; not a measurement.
{"material": "amorphous SiO₂/largely crystalline HfO₂ with an oxide layer of 50% Ga and 50% Nb", "family": "dipole layers between amorphous silica and largely crystalline hafnia", "design": {"dopant": "Ga", "codopant": "Nb", "share": 50}, "added_cations_1e14_per_cm2": {"Ga": 3.63, "Nb": 3.63}, "method": "Learned potentials made this structure. NEP89 quenched the two films, and PET-MAD relaxed them, and then, with every mass set to 25 u, melted the middle of the stack at 5000 K, held it at 3200 K for 4.5 ps, cooled it to 1400 K in 9 ps and then to 100 K, and relaxed it. r²SCAN at 500 eV (PAW, Γ point, dipole correction) then relaxed it for up to 12 steps, towards 0.12 eV/Å. Atoms tagged 0 stayed where the potentials put them, and those tagged 2 moved as one body. The undoped stacks' and crystalline oxides' values were calculated beforehand in the DFT code, with the same PAW files. A threshold shift is the vacuum step of a blank, which is the same stack with a layer of HfO₂, less this stack's.", "check_against_measurements": "This method missed its check: for six elements, differences between mean shifts were 0.32 V off, where 0.25 was allowed and predicting no change gives 0.44. That supports a large change's direction, and not its size. The other quantities are unchecked. No measured shift was compared for Ga. No measured shift was compared for Nb.", "limits": "There is no silicon channel, gate metal or fixed charge, and the layer was put at the interface by hand. The potentials have no explicit long-range electrostatics. PET-MAD's energies favour large dipoles more than r²SCAN's do, so it probably exaggerates differences between layers. The slab's free faces can set its gap. The melt's height is fixed by an assumed volume for each oxide, which the added thickness mostly repeats.", "note": "This is one small glass. Its step scatters from glass to glass by 0.6 to 1.2 V, depending on the layer, so only the mean of many is a prediction. A state's shares are as the DFT code divides it among the atoms, and another division would give other shares.", "zero_of_the_shifts": "The blank only adds HfO₂ to HfO₂, which should shift nothing, yet its vacuum step lies 0.26 ± 0.05 V from that of the stack with no layer, for an unknown cause. So the zero of these shifts is unsure by about that much, and those from the blank were mostly more negative than the measured ones. This layer's mean shift is negative from the blank and positive from the stack with no layer, so the calculation doesn't show which way it moves a threshold.", "threshold_shift_of_all_cells_V": {"mean": -0.053, "standard_error": 0.07, "cells": 127, "mean_from_the_stack_with_no_layer": 0.209}, "r2SCAN": {"vacuum_step_hafnia_less_silica_eV": -1.991, "slab_gap_eV": 3.346, "highest_filled_state_shares": {"O": 0.94, "Si": 0.0, "Hf": 0.06, "Ga": 0.0, "Nb": 0.0}, "lowest_empty_state_shares": {"O": 0.33, "Si": 0.0, "Hf": 0.06, "Ga": 0.01, "Nb": 0.6}, "threshold_shift_V": 0.901, "largest_force_left_eV_per_angstrom": 0.096, "dopants": {"Ga": {"effective_coordination_number": 3.96, "oxygen_bond_angstrom": 1.848, "share_of_its_oxygens_on_Si": 0.29, "share_of_its_oxygens_on_Hf": 0.36}, "Nb": {"effective_coordination_number": 4.58, "oxygen_bond_angstrom": 1.927, "share_of_its_oxygens_on_Si": 0.06, "share_of_its_oxygens_on_Hf": 0.71}}, "Si_O_Si_bridges": 45, "oxygens_on_one_Si": 6, "O_O_bonds": 0}, "structure_from_the_learned_potentials": {"cell_angstrom": [10.5, 10.5, 29.0], "elements": "O O O Si O O Si Si O O O O O O Si O O Si Si O O O Si O O Si Si Si Si O O O Si Si O O O O O O O O O Si O Si O O O O O O Si Si Si O Si O Si O Si O O Si O Si Si O O O O O O O Hf Hf O O O Hf O O O Hf O Hf Hf O O O O Hf O Hf O O Hf O Hf O Hf O O Hf O Hf O O O O O O Hf O O O O Hf Hf Hf O O O O O Hf O Hf O O O Hf Hf Hf O O Hf O Hf O O O O O Ga Ga O O O O O O O O O O Nb O O O Nb Ga Nb O O Ga Nb O", "tags": "010101000100110001111001111100000010100001110011001100111000000011110011212111122111122221111111211112222122122221112211222111121211211221221121111111111111111111111111", "positions_angstrom": [[1.491, 1.993, 8.704], [2.28, 4.189, 10.052], [9.067, 2.102, 5.198], [4.646, 9.813, 12.8], [9.126, 8.83, 7.356], [2.618, 5.883, 12.061], [10.117, 4.784, 8.08], [3.852, 3.66, 6.367], [1.049, 8.034, 7.422], [3.888, 8.368, 12.506], [8.272, 7.332, 5.355], [5.706, 0.946, 7.925], [7.264, 2.145, 9.65], [0.185, 10.224, 8.822], [5.2, 6.271, 6.982], [8.322, 10.027, 5.16], [3.523, 3.583, 7.927], [0.681, 0.979, 9.713], [2.195, 4.366, 11.652], [0.606, 4.018, 11.98], [7.647, 7.832, 10.885], [2.605, 4.09, 5.455], [10.39, 8.672, 8.358], [1.49, 0.374, 10.981], [9.623, 6.688, 12.209], [7.321, 2.403, 11.25], [6.58, 9.013, 10.613], [9.926, 3.582, 10.897], [1.323, 4.971, 5.829], [8.034, 4.657, 5.552], [4.728, 7.453, 5.976], [4.507, 6.543, 8.429], [7.152, 0.854, 8.676], [3.943, 8.838, 6.272], [2.821, 7.716, 10.169], [4.949, 4.838, 6.277], [10.01, 4.648, 9.668], [9.481, 3.463, 7.376], [6.614, 1.457, 5.479], [8.233, 0.871, 7.457], [0.058, 4.29, 5.09], [7.307, 10.062, 9.612], [3.24, 3.289, 12.314], [4.005, 7.929, 9.082], [1.112, 4.947, 7.457], [1.286, 8.006, 5.81], [10.103, 2.04, 10.373], [3.846, 2.113, 10.042], [4.82, 10.1, 5.845], [6.773, 6.34, 7.243], [8.413, 3.6, 11.529], [10.064, 7.852, 9.74], [9.26, 3.594, 5.759], [5.319, 1.043, 6.335], [2.766, 2.931, 9.152], [1.502, 0.373, 16.625], [4.237, 2.176, 11.613], [9.29, 6.03, 7.44], [9.034, 8.709, 5.731], [0.013, 8.662, 5.082], [8.076, 6.075, 6.359], [2.578, 8.879, 5.421], [1.52, 6.485, 5.332], [8.101, 0.973, 5.834], [5.271, 8.521, 9.842], [2.718, 7.493, 11.78], [9.248, 7.885, 11.183], [1.381, 8.099, 12.463], [3.565, 8.89, 7.851], [4.25, 2.17, 5.939], [4.002, 0.691, 12.196], [6.053, 9.643, 12.005], [6.961, 5.394, 23.212], [0.098, 2.417, 18.856], [4.248, 5.631, 23.312], [3.767, 10.261, 16.191], [0.995, 10.241, 19.948], [6.752, 2.074, 18.297], [0.203, 0.056, 13.849], [4.365, 1.728, 23.351], [8.272, 0.279, 23.354], [9.828, 5.202, 14.971], [4.905, 3.843, 18.999], [10.026, 9.134, 19.657], [7.536, 5.984, 18.47], [7.03, 7.321, 22.525], [1.466, 3.587, 21.743], [5.327, 7.344, 23.745], [0.046, 3.511, 23.331], [7.627, 9.614, 14.124], [10.376, 5.658, 17.938], [0.995, 5.122, 16.476], [6.532, 8.834, 18.766], [1.717, 2.129, 17.754], [8.304, 1.392, 21.039], [7.53, 8.24, 16.536], [9.623, 9.101, 23.147], [0.037, 7.238, 20.169], [9.304, 5.652, 19.577], [8.716, 0.069, 18.809], [6.732, 4.107, 17.879], [8.089, 8.079, 23.918], [8.376, 6.204, 21.381], [9.239, 5.131, 22.906], [5.756, 1.978, 21.918], [8.716, 2.109, 19.187], [2.779, 2.137, 22.27], [4.959, 5.418, 21.497], [9.154, 0.006, 16.09], [2.394, 5.043, 22.749], [3.043, 0.02, 23.511], [8.548, 9.034, 21.436], [6.45, 3.899, 21.764], [2.915, 1.97, 19.374], [3.316, 9.3, 21.202], [2.66, 6.401, 17.197], [10.322, 6.791, 23.391], [4.238, 8.958, 22.981], [4.666, 9.064, 19.715], [7.444, 10.099, 17.3], [4.696, 3.678, 23.826], [5.556, 0.038, 23.472], [8.084, 3.318, 22.81], [9.896, 8.038, 14.857], [8.661, 3.514, 17.562], [6.137, 7.242, 17.634], [7.745, 3.904, 20.044], [9.45, 1.823, 22.688], [1.589, 6.258, 14.795], [0.271, 0.373, 23.299], [2.416, 5.198, 20.19], [4.703, 1.502, 18.571], [6.892, 0.138, 21.846], [9.021, 3.514, 15.57], [7.137, 6.486, 14.288], [2.942, 7.371, 23.207], [1.752, 0.241, 21.778], [3.641, 1.727, 16.804], [1.358, 6.848, 22.0], [5.863, 8.792, 21.578], [0.442, 1.899, 21.331], [10.452, 4.902, 21.217], [0.9, 8.817, 22.114], [3.732, 10.013, 18.294], [0.794, 9.81, 12.246], [5.97, 5.393, 15.067], [0.498, 3.184, 16.206], [6.962, 3.978, 15.742], [8.676, 2.016, 14.351], [2.445, 4.094, 17.643], [10.464, 8.736, 17.664], [4.525, 6.996, 19.064], [5.369, 5.457, 16.989], [5.8, 2.672, 11.792], [4.649, 8.151, 16.41], [7.921, 1.097, 12.007], [3.248, 7.126, 15.569], [4.299, 5.937, 14.562], [5.694, 0.262, 16.856], [9.498, 9.374, 11.877], [8.792, 0.362, 13.504], [8.016, 7.928, 14.776], [3.569, 5.231, 18.787], [5.54, 0.356, 20.071], [4.596, 10.071, 14.376], [0.022, 6.608, 13.794], [0.269, 9.545, 16.049], [2.27, 8.809, 15.433]]}, "structure_after_r2SCAN": {"cell_angstrom": [10.5, 10.5, 29.0], "elements": "O O O Si O O Si Si O O O O O O Si O O Si Si O O O Si O O Si Si Si Si O O O Si Si O O O O O O O O O Si O Si O O O O O O Si Si Si O Si O Si O Si O O Si O Si Si O O O O O O O Hf Hf O O O Hf O O O Hf O Hf Hf O O O O Hf O Hf O O Hf O Hf O Hf O O Hf O Hf O O O O O O Hf O O O O Hf Hf Hf O O O O O Hf O Hf O O O Hf Hf Hf O O Hf O Hf O O O O O Ga Ga O O O O O O O O O O Nb O O O Nb Ga Nb O O Ga Nb O", "tags": "010101000100110001111001111100000010100001110011001100111000000011110011212111122111122221111111211112222122122221112211222111121211211221221121111111111111111111111111", "positions_angstrom": [[1.491, 1.993, 8.704], [2.278, 4.168, 10.044], [9.067, 2.102, 5.198], [4.685, 9.796, 12.734], [9.126, 8.83, 7.356], [2.646, 5.857, 12.024], [10.117, 4.784, 8.08], [3.852, 3.66, 6.367], [1.049, 8.034, 7.422], [3.918, 8.332, 12.507], [8.272, 7.332, 5.355], [5.706, 0.946, 7.925], [7.273, 2.129, 9.662], [0.168, 10.227, 8.811], [5.2, 6.271, 6.982], [8.322, 10.027, 5.16], [3.523, 3.583, 7.927], [0.678, 0.977, 9.696], [2.206, 4.336, 11.639], [0.619, 4.002, 11.981], [7.667, 7.811, 10.841], [2.605, 4.09, 5.455], [10.39, 8.672, 8.358], [1.526, 0.362, 10.927], [9.65, 6.679, 12.157], [7.344, 2.376, 11.262], [6.607, 8.994, 10.568], [9.932, 3.578, 10.896], [1.323, 4.971, 5.829], [8.034, 4.657, 5.552], [4.728, 7.453, 5.976], [4.507, 6.543, 8.429], [7.152, 0.854, 8.676], [3.943, 8.838, 6.272], [2.834, 7.723, 10.158], [4.949, 4.838, 6.277], [10.013, 4.645, 9.67], [9.481, 3.463, 7.376], [6.614, 1.457, 5.479], [8.233, 0.871, 7.457], [0.058, 4.29, 5.09], [7.331, 10.048, 9.582], [3.251, 3.256, 12.296], [4.013, 7.931, 9.07], [1.112, 4.947, 7.457], [1.286, 8.006, 5.81], [10.116, 2.037, 10.378], [3.864, 2.107, 10.018], [4.82, 10.1, 5.845], [6.773, 6.34, 7.243], [8.417, 3.594, 11.525], [10.091, 7.839, 9.724], [9.26, 3.594, 5.759], [5.319, 1.043, 6.335], [2.77, 2.919, 9.142], [1.607, 0.442, 16.48], [4.251, 2.149, 11.586], [9.29, 6.03, 7.44], [9.034, 8.709, 5.731], [0.013, 8.662, 5.082], [8.076, 6.075, 6.359], [2.578, 8.879, 5.421], [1.52, 6.485, 5.332], [8.101, 0.973, 5.834], [5.285, 8.515, 9.822], [2.754, 7.463, 11.756], [9.262, 7.88, 11.15], [1.41, 8.07, 12.43], [3.565, 8.89, 7.851], [4.25, 2.17, 5.939], [4.003, 0.648, 12.126], [6.09, 9.63, 11.956], [7.105, 5.443, 23.039], [0.222, 2.473, 18.703], [4.393, 5.68, 23.138], [3.849, 10.316, 16.083], [1.121, 10.29, 19.781], [6.918, 2.095, 18.086], [0.307, 0.079, 13.771], [4.51, 1.778, 23.178], [8.417, 0.329, 23.18], [9.969, 5.284, 14.866], [5.053, 3.858, 18.842], [10.157, 9.19, 19.481], [7.681, 6.031, 18.324], [7.174, 7.371, 22.352], [1.611, 3.636, 21.569], [5.471, 7.393, 23.571], [0.191, 3.561, 23.158], [7.658, 9.637, 14.073], [10.547, 5.75, 17.778], [1.161, 5.185, 16.335], [6.657, 8.884, 18.602], [1.841, 2.19, 17.605], [8.454, 1.436, 20.871], [7.691, 8.277, 16.422], [9.767, 9.151, 22.974], [0.165, 7.289, 20.002], [9.463, 5.693, 19.409], [8.849, 0.118, 18.626], [6.881, 4.156, 17.734], [8.233, 8.129, 23.745], [8.52, 6.253, 21.207], [9.383, 5.18, 22.732], [5.9, 2.027, 21.745], [8.839, 2.146, 19.019], [2.924, 2.187, 22.096], [5.103, 5.467, 21.324], [9.258, 0.048, 15.88], [2.539, 5.093, 22.575], [3.188, 0.07, 23.338], [8.692, 9.084, 21.263], [6.595, 3.949, 21.59], [3.048, 2.014, 19.223], [3.454, 9.352, 21.036], [2.834, 6.443, 17.031], [10.466, 6.84, 23.218], [4.382, 9.007, 22.808], [4.801, 9.109, 19.551], [7.554, 10.158, 17.138], [4.84, 3.728, 23.653], [5.701, 0.088, 23.298], [8.228, 3.367, 22.637], [10.012, 8.091, 14.73], [8.818, 3.609, 17.439], [6.291, 7.283, 17.484], [7.848, 3.931, 19.883], [9.594, 1.872, 22.515], [1.731, 6.316, 14.662], [0.415, 0.423, 23.125], [2.558, 5.288, 20.016], [4.847, 1.568, 18.412], [7.037, 0.187, 21.672], [9.18, 3.592, 15.45], [7.214, 6.534, 14.177], [3.086, 7.421, 23.034], [1.896, 0.291, 21.605], [3.765, 1.783, 16.66], [1.503, 6.898, 21.826], [6.008, 8.842, 21.405], [0.586, 1.951, 21.164], [10.593, 4.946, 21.041], [1.045, 8.867, 21.941], [3.842, 10.047, 18.154], [0.833, 9.789, 12.176], [6.077, 5.402, 14.938], [0.65, 3.246, 16.065], [7.112, 4.032, 15.613], [8.79, 2.083, 14.272], [2.595, 4.145, 17.5], [10.586, 8.804, 17.5], [4.668, 7.05, 18.907], [5.494, 5.492, 16.869], [5.814, 2.628, 11.794], [4.795, 8.171, 16.247], [7.969, 1.085, 12.017], [3.401, 7.179, 15.393], [4.414, 5.934, 14.422], [5.788, 0.29, 16.723], [9.533, 9.359, 11.855], [8.87, 0.381, 13.522], [8.139, 7.946, 14.659], [3.73, 5.28, 18.619], [5.682, 0.403, 19.897], [4.693, 10.086, 14.295], [0.159, 6.665, 13.676], [0.408, 9.592, 15.874], [2.368, 8.858, 15.322]]}, "run_times": ["melt and quench of 2 cells with the learned potential PET-MAD, 64 runs (168 atoms): 3,096 to 5,842 s each on 4 vCPUs (AMD EPYC, Intel Xeon).", "r²SCAN relaxation, 127 runs (168 atoms): 116 to 860 s each on 16 vCPUs (AMD EPYC, Intel Xeon).", "HSE06 single point, 4 runs (168 atoms): 423 to 811 s each on 16 vCPUs (AMD EPYC, Intel Xeon)."]}